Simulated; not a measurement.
{"formula": "Ca2Ir5B4", "space_group": "Fmmm", "property": "surface energy and work function", "of": {"face": "(0 0 1)", "termination": "half a plane of Ir, with Ca at 1.24 Å beneath it as cut"}, "method": {"name": "r²SCAN on a slab", "program": "dft", "known_error": "In our r²SCAN tests, work functions were 0.2 eV too low on average and up to 0.7 (37 faces of 16 crystals), and five elements' mean surface energies within 21% of measurement; compounds' are untested."}, "notes": ["The surface stress is rough: in our test on one face of a metal, it went from 0.8 to 1.9 N/m with the mesh and the thickness.", "The cut leaves half of one plane on each side, and a face that ends in a whole plane can have very different values.", "The cut breaks 14.8 Ca–B (3.00 Å), 14.8 Ca–Ir (3.07 Å), 14.8 Ir–B (2.11 Å) and 7.4 Ir–Ir (2.82 Å) bonds per nm², for the two new faces together.", "The slab is bare and stoichiometric. A learned potential (PET-OMat) chose its cut and starting positions, from which r²SCAN relaxed it. A reconstruction may have been missed, and no other thickness was tried.", "The values leave out spin–orbit coupling."], "structure": {"cell": {"a": 5.499, "b": 9.816, "c": 11.273}, "sites": [["Ca", "8i", 0, 0, 0.3597], ["Ir", "4a", 0, 0, 0], ["Ir", "8e", 0.25, 0.25, 0], ["Ir", "8f", 0.25, 0.25, 0.25], ["B", "16m", 0, 0.1586, 0.1319]], "relaxed_in": "r²SCAN", "starting_structure": "a calculated one, made by putting other elements into a structure from the Materials Project or the Crystallography Open Database and relaxing it with the learned potential PET-OMat", "slab": {"atoms": 44, "thickness_A": 11.3, "surface_cell": {"a": 5.5, "b": 9.82, "gamma": 90.0}}}, "values": {"surface_energy_J_per_m2": 2.53, "work_function_eV": 3.81, "tensile_surface_stress_averaged_over_directions_N_per_m": 1.0, "outer_atoms_move_out_from_slab_middle_A": {"Ir": -0.1}}, "ground_state": {"method": "r²SCAN", "program": "dft", "energy_above_hull_meV_per_atom": 10, "magnetic_order": "none"}, "notes_on_the_results": {"notes": ["Another cut of this face gives 2.49 J/m², as the mean of its two sides."]}, "run_times": {"this_property": ["The learned potential PET-OMat, first guess at the structure, which DFT may not use (11 atoms): 17 s on 4 vCPUs (Intel Xeon).", "The learned potential PET-OMat, screening and relaxations of candidate slabs, 3 runs (at most 112 atoms): from 74 s (1 face) to 7.4 min (13 faces) on 16 vCPUs (AMD EPYC), summing to 10 min.", "r²SCAN relaxation in a fixed cell, 6 runs (cell with vacuum): from 23 s (22 atoms, 49 k-points, 4 steps) to 2.0 min (33 atoms, 42 k-points, 8 steps) on 16 vCPUs, summing to 6.7 min.", "r²SCAN single point, 12 runs: from 13 s (11 atoms, 1,400 k-points) to 3.1 min (33 atoms, 90 k-points, cell with vacuum) on 16 vCPUs, summing to 12 min.", "Together these used 7.7 vCPU-hours.", "These runs were for 6 cuts of its faces together."]}}